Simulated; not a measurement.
{"formula": "MnMoN2", "space_group": "P6_3/mmc", "property": "orbital make-up of the electronic states", "method": {"name": "r²SCAN, with Löwdin's projections of the states", "program": "our DFT code", "known_error": "In our tests on 61 crystals, our DFT code and VASP agreed within 0.05 eV on a centre and 1 point on a share nine times in ten, but another choice of orbitals often changes a share by 10 to 60% of itself, and typically moves a centre by 0.1 eV, or by 0.3 for an early metal's d and 0.7 for a metal's p."}, "notes": ["Our DFT code projects the states on free atoms' orbitals, made orthogonal by Löwdin's method, and our own script averages over energy, so counts and shares are approximate.", "A shell's centre is the mean energy of the middle 80% of its filled states, over all its element's atoms, and its marks are the means around their 10% and 90% points. Its count includes its share of the bonds, so a formally empty shell has one too.", "What a shell has below the lowest energy that is counted, as in the 2s bands of N, O and F, is left out, so its count can be short.", "Energies are from the valence-band top, and states are counted down to −12 eV. A shell may have gaps between its marks, so its centre is a mean and needn't be a level. Weight in a distant band can pull a mark far out, and the centre too.", "The shares of the highest filled and the lowest empty state are means over any states that are degenerate with them. Those within 0.3 eV can differ, since a flatter band nearby can outweigh that state.", "The rest of the states lies in shells that aren't named, such as most elements' outer s, or in no orbital, as between the atoms. Most metals' empty p shells aren't projected on, so their neighbours' counts and shares take in part of that weight.", "The remaining notes are on the crystal's structure and ground state.", "r²SCAN can choose the wrong magnetic order, or give one to a crystal that really has none."], "caution": "The crystal's structure or ground state is in some doubt; see the notes after the results.", "structure": {"cell": {"a": 2.926, "c": 10.763}, "sites": [["Mn", "2a", 0, 0, 0], ["Mo", "2c", "1/3", "2/3", 0.25], ["N", "4f", "1/3", "2/3", 0.6303]], "relaxed_in": "r²SCAN", "starting_structure": "a calculated one from the Materials Cloud three-dimensional crystals database, as copied in the data set Massive Atomic Diversity"}, "values": {"filled_shells": {"Mn 3d": {"electrons_per_atom": 5.3, "centre_eV": -3.19, "lower_mark_eV": -6.1, "upper_mark_eV": -0.9}, "Mo 4d": {"electrons_per_atom": 4.3, "centre_eV": -4.23, "lower_mark_eV": -7.5, "upper_mark_eV": -1.3}, "N 2p": {"electrons_per_atom": 4.2, "centre_eV": -5.25, "lower_mark_eV": -7.5, "upper_mark_eV": -2.0}}, "shares_within_0.3_eV_of_the_valence_band_top_percent": {"Mo 4d": 41, "N 2p": 35, "Mn 3d": 18, "the rest": 5}, "shares_within_0.3_eV_of_the_conduction_band_bottom_percent": {"Mo 4d": 57, "Mn 3d": 19, "N 2p": 15, "the rest": 9}, "shares_of_the_highest_filled_state_percent": {"Mo 4d": 56, "N 2p": 40, "Mn 3d": 1, "the rest": 3}, "shares_of_the_lowest_empty_state_percent": {"Mo 4d": 35, "Mn 3d": 34, "N 2p": 16, "the rest": 16}}, "ground_state": {"method": "r²SCAN", "program": "our DFT code", "energy_above_hull_meV_per_atom": 0, "magnetic_order": "antiferromagnetic"}, "notes_on_the_results": {"notes": ["The remaining notes are on the crystal's structure and ground state.", "A non-collinear magnetic order, of which none was calculated, is likely to be lower.", "In its magnetic order, a distortion shifts atoms by up to 0.06 Å, which is averaged out in the structure that is given.", "Without a U, the gap in r²SCAN of a compound with moments on an open d shell can be several times too narrow."]}, "run_times": {"this_property": ["Our DFT code, r²SCAN single point with density of states (32 atoms, 90 k-points, 660-point k-mesh for the density of states, spin-polarised): 1.9 min on 16 vCPUs (AMD EPYC)."]}}